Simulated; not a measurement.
{"formula": "NbFeSb", "space_group": "F-43m", "property": "refractive index and optical absorption", "method": {"name": "r²SCAN by independent particles, moved to HSE06's gap, without excitons, local fields, phonons or spin–orbit coupling", "program": "dft", "known_error": "In our tests on 54 crystals with direct gaps over 1.2 eV, it missed the refractive index measured below the gap by 3% on average, while Abbe numbers were about a quarter too high, and absorption near the edge was often only half the measured."}, "notes": ["If p, d or f levels of Sb form a band edge, spin–orbit coupling mixes them, which can brighten a weak or forbidden transition, though not one that parity forbids.", "The onsets share the error of HSE06's gap. In our tests on eight compounds of Cr, Fe, Co or Ni without moments, HSE06's gap was always wider than the measured one, by 0.5 to 2.3 eV, about as much as it lay above plain r²SCAN's."], "caution": "Some of these results are doubtful; see the notes after them.", "values": {"refractive_index_at_long_wavelengths": 4.28, "electronic_permittivity": 18.3, "refractive_index_at_589_nm": 5.48, "abbe_number": null, "onset_of_direct_absorption_at_1_per_μm_eV": 2.15, "onset_above_band_gap_eV": 0.89, "onset_of_direct_absorption_at_10_per_μm_eV": 2.58, "direct_absorption_at_589_nm_per_μm": 0, "efficiency_of_an_ideal_solar_cell_0.5_μm_thick_by_direct_absorption_percent": 9.7}, "structure": {"cell": {"a": 5.925}, "sites": [["Nb", "4a", 0, 0, 0], ["Fe", "4c", 0.25, 0.25, 0.25], ["Sb", "4b", 0.5, 0.5, 0.5]], "relaxed_in": "r²SCAN", "starting_structure": "a calculated one from the Materials Project"}, "ground_state": {"method": "r²SCAN", "program": "dft", "energy_above_hull_meV_per_atom": 0, "magnetic_order": "none"}, "notes_on_the_results": {"notes": ["Every transition is moved up by 0.72 eV, which makes the least direct gap 2.12 eV, as in HSE06. The band gap in HSE06 is 1.26 eV, and without phonons nothing is absorbed between the two.", "The transition across r²SCAN's least direct gap, at X, is weak: its Kane energy 2|p|²/m is 0.87 eV, as a mean over polarisations. The first transition at that point whose mean Kane energy is 1 eV or more lies 1.66 eV higher.", "Up to 9 eV, the mean ε₂, smoothed, has peaks of 55 at 2.8 eV, 29 at 3.7 eV, 9.0 at 7.3 eV and 7.2 at 8.7 eV.", "The index rises by 2.5772 from 656 to 486 nm, for an Abbe number of 1.7, which doesn't count, since the crystal absorbs at or near those wavelengths.", "Sunlight (AM1.5G) offers 37.0 mA/cm² above the band gap of 1.26 eV, of which a film 500 nm thick on a mirror, with no reflection at its front, absorbs 11.2. With only the radiative loss of a perfect absorber with that gap, a film's efficiency would be 9.7%. That counts only direct absorption. With so indirect a gap a real film also absorbs with a phonon's help, as silicon does, and could be far more efficient.", "The remaining notes are on the crystal's structure and ground state.", "Without spin–orbit coupling, a narrow gap in r²SCAN of a compound of Sb, Te, Hg or Tl can be too wide as well as too narrow."]}, "run_times": {"this_property": ["HSE06 single point with band energies (3 atoms, 7×7×7 k-mesh, bands at 4 k-points): 21 s on 16 vCPUs (AMD EPYC).", "r²SCAN single point with independent-particle optics, 2 runs (3 atoms, 9×9×9 k-mesh): 7 s (1 k-point for the optics, 15 empty bands) and 21 s (22 empty bands) on 4 vCPUs (Intel Xeon).", "Together these used 7.5 vCPU-minutes."]}}